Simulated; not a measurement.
{"property": "hyperfine couplings of a paramagnetic defect, as ESR and ENDOR would see them", "host": "polar orthorhombic HfO₂", "formula": "HfO2", "defect": "Y on a site of Hf", "symbol": "Y_Hf", "charge": 1, "spin_S": "1", "method": "Every coupling is calculated by DFT, and not measured, in the plane-wave PAW program VASP 6.6.1 (a patched build), with the tensors as in Szász, Hornos, Marsman and Gali (Phys. Rev. B 88, 075202). Each is under its method's name: the screened hybrid HSE06; DD-PBE0, an unscreened hybrid with a share of 1/ε∞ = 0.212 of exact exchange (with ε∞ from r²SCAN in our DFT code); the meta-GGA r²SCAN; or the GGA PBEsol. With less exact exchange a trapped carrier tends to spread further. The cell has 144 sites, on r²SCAN's lattice from our DFT code, with the Γ point alone, a cutoff of 400 eV and the PAW files Hf_sv, O and Y_sv. The starting structure and the spin came from an earlier search over sites, shapes and spins, in r²SCAN and HSE06 in our DFT code. HSE06 relaxed it at that spin, aiming at forces under 0.05 eV/Å. Each method was then made self-consistent at that one structure and spin, from HSE06's orbitals. The contact term includes VASP's perturbative term for the core's polarisation at O, which VASP finds with a GGA's potential in every method. It leaves out the frozen core's polarisation at Hf and Y. No quadrupole coupling is given for Hf, as the field gradient there depends too much on the PAW file or on spin–orbit coupling. No zero-field splitting is given, since this method can't give one for spins on heavier atoms or on separate anions. The calculation is scalar-relativistic, with no spin–orbit coupling, and so has no g shift and no orbital term. It has no vibrations either. Nuclear spins, moments and abundances are from EasySpin's table, after Stone (IAEA INDC(NDS)-0658 and 0650).", "lab_check": "For nuclei other than transition-metal guests' own, the method passed its check against 73 measured couplings of 45 centres: HSE06's median error in a coupling's size was 7%, with 65 within 30%. DD-PBE0's was 7%, r²SCAN's 10% and PBEsol's 19%. HSE06's median error in 16 measured quadrupole couplings' sizes was 8%, and 58 of 71 centres had the point group of their source's model. Signs weren't checked, and many of the measured values were read from abstracts or from others' tables. Another 8 measured centres have no finished calculation.", "known_error": "In tests in HSE06 on a few centres, the largest coupling of the atom with the most spin changed by up to 7% in a cell twice as large (5 centres, in SiC, AlN, Si₃N₄ and HfO₂), by up to 3% with a higher cutoff and finer grids (9 centres), and by under 1% when relaxed further (10). In the first two of those tests, weaker couplings changed by up to 11% and 6%. All of those were at the Γ point. For five more centres in smaller cells of InGaZnO₄, In₂O₃ and ZnO, three of them at a mean-value point, the higher cutoff and finer grids changed none by over 4%. In narrower gaps the spin reaches further, and the errors are larger: for Se⁺ in Si, in PBEsol, 512 sites on a mesh changed the nearest Si's coupling by about 20%, and a weaker one by over a factor of two. Each PAW file was tested on a few small radicals or free ions, against all-electron X2C in PySCF in the same functional, with the coupling's operator by our own code. Each isotope below has VASP's error in a for the worst test with s-like spin, and for the worst with pure p or d spin, whose a comes from polarisation alone, where there was such a test. Those errors are percentages of the all-electron HSE06 value, and a positive one lies on the side away from zero. With p or d spin, much of r²SCAN's and PBEsol's difference from HSE06 in a is this error in the core's treatment, so b and the atoms' spins compare the functionals more fairly. The field gradients weren't tested in that way. Quadrupole couplings of B, Zn, Ga, Ge and In may be somewhat off. Searching 61 defects again, with three times the random moves, found a lower state at 7 of their 183 stable charges (4%).", "definitions": "Couplings are for H = S·A·I, with the state's whole spin S, and include the sign of the isotope's magnetic moment. The isotropic part a is the contact term. The axial part b is half of the dipolar principal value of largest size, so an axial tensor has a + 2b along its axis and a − b across it. At g = 2, 28.0 MHz splits a line by 1 mT. Vzz is the electric field gradient's principal value of largest size, and η is |Vxx − Vyy|/|Vzz|. In the methods other than HSE06, b and Vzz are from the principal values whose axes lie nearest to HSE06's. An atom's spin is the net spin, in electrons, of all the space that is nearer to it than to any other atom, so a vacancy's is shared among its neighbours. The parts by angular momentum are those within its PAW sphere, which misses much of a diffuse orbital and can take in some of a neighbour's. Places are in Å from the defect's middle. They and the axes are in the Cartesian frame of the primitive cell below. A small v is a vacancy.", "notes": ["The search met a lower state, at this charge or another, in which the host had rearranged further or another defect had formed. That state wasn't taken as a start.", "The atom with the most spin lies 4.6 Å from the defect, so the defect's images in the next cells may have helped to set its place.", "In the search for starts this host's cell held electrons even around isovalent Zr, so a weakly held electron may be partly the host's own."], "structure_in_HSE06": {"in_words": "One Y lies on a 7-fold site of Hf, with 7 O at 2.14 to 2.41 Å.", "atoms_as_element_x_y_z_spin": ["Y 0.00 0.00 0.00 0.00", "O 0.84 1.82 -0.75 0.01", "O 1.41 -1.03 1.34 0.01", "O -1.17 -1.41 -1.30 0.00", "O 1.61 -1.05 -1.28 0.00", "O -1.28 -1.38 1.34 0.00", "O -0.76 1.16 1.92 0.58", "O -2.01 1.08 -0.78 0.37", "O -3.02 1.68 1.84 0.36", "O -4.28 1.64 -0.67 0.58"]}, "spin_on_all_atoms_by_element": {"HSE06": {"Hf": -0.08, "O": 2.07, "Y": 0.0}, "DD-PBE0": {"Hf": -0.07, "O": 2.07, "Y": 0.0}, "r²SCAN": {"Hf": -0.08, "O": 2.07, "Y": 0.0}, "PBEsol": {"Hf": -0.06, "O": 2.06, "Y": 0.0}}, "isotopes": {"⁸⁹Y": {"I": "1/2", "γ/2π_MHz/T": -2.095, "natural_abundance_percent": 100.0, "tests_on_radicals": {"with pure d spin": "none", "with s-like spin": {"all_electron_a_in_HSE06_MHz": -782, "VASP's_error_percent": {"HSE06": 3, "r²SCAN": 4, "PBEsol": 3}}, "VASP's_error_in_b_in_HSE06_percent": 8}}, "¹⁷O": {"I": "5/2", "γ/2π_MHz/T": -5.774, "Q_barn": -0.0256, "natural_abundance_percent": 0.038, "tests_on_radicals": {"with s-like spin": {"all_electron_a_in_HSE06_MHz": -275, "VASP's_error_percent": {"HSE06": 3, "r²SCAN": 15, "PBEsol": 6}}, "with pure p spin": {"all_electron_a_in_HSE06_MHz": -58.8, "VASP's_error_percent": {"HSE06": 5, "r²SCAN": 69, "PBEsol": 19}}, "VASP's_error_in_b_in_HSE06_percent": 2}}, "¹⁷⁷Hf": {"I": "7/2", "γ/2π_MHz/T": 1.728, "Q_barn": 3.37, "natural_abundance_percent": 18.6, "tests_on_radicals": {"with pure d spin": "none", "with s-like spin": {"all_electron_a_in_HSE06_MHz": 511, "VASP's_error_percent": {"HSE06": 10, "r²SCAN": 10, "PBEsol": 12}}, "VASP's_error_in_b_in_HSE06_percent": -7}}}, "about_the_shells": "No symmetry was imposed on the runs. The approximate point group has those of the crystal's operations that keep the nearby atoms within 0.07 Å (0.2 Å in a flexible network, if its bonds match), and the main spins and their couplings within 15%, in HSE06 or on a mesh if one was run. Spins and tensors are averaged over it, since the supercell and its k-point often have less symmetry than the defect. Where they split like nuclei by more than that, the group found is too low. A shell is the nuclei of one element that lie about as far from the defect's middle and whose principal values match within about 5% of the largest, by symmetry or by chance. Its values are their mean, and its place, neighbours and axis are those of one of them. Only the defect's own atoms, those with the most spin and the most strongly coupled are given, and none that lies nearly as close to the defect's image in the next cell. The values are for one frozen structure, whose spin can be gathered on fewer atoms than ESR finds. A real centre that hops or tunnels between like distortions shows their average, and one on another of the host's sites may differ.", "approximate_point_group": "C1", "shells": [{"nucleus": "⁸⁹Y", "count": 1, "role": "the defect's own", "place_Å": "0.00 0.00 0.00", "from_the_nearest_atom_with_the_most_spin_Å": 4.63, "neighbours": "7 O at 2.14 to 2.41 Å", "spin_on_each_atom": {"HSE06": 0.003, "DD-PBE0": 0.003, "r²SCAN": 0.002, "PBEsol": 0.003}, "spin_in_its_sphere_in_HSE06": {"p": 0.007, "f": 0.002}, "isotropic_a_MHz": {"HSE06": -1.03, "DD-PBE0": -1.03, "r²SCAN": -0.8, "PBEsol": -0.4}, "axial_b_MHz": {"HSE06": -0.65, "DD-PBE0": -0.66, "r²SCAN": -0.7, "PBEsol": -0.65}, "principal_values_in_HSE06_MHz": [-2.34, -0.86, 0.1], "axis_of_b_in_HSE06": "0.77 -0.37 0.52"}, {"nucleus": "¹⁷O", "count": 1, "role": "the one with the most spin in HSE06", "place_Å": "-4.28 1.64 -0.67", "neighbours": "3 Hf at 2.13 to 2.27 Å and 1 O at 2.33 Å", "spin_on_each_atom": {"HSE06": 0.581, "DD-PBE0": 0.566, "r²SCAN": 0.518, "PBEsol": 0.446}, "spin_in_its_sphere_in_HSE06": {"s": 0.011, "p": 0.491}, "isotropic_a_MHz": {"HSE06": -27.4, "DD-PBE0": -25.2, "r²SCAN": -38.9, "PBEsol": -14.9}, "core's_part_of_a_in_HSE06_MHz": 39.6, "axial_b_MHz": {"HSE06": -45.4, "DD-PBE0": -44.2, "r²SCAN": -40.2, "PBEsol": -33.0}, "principal_values_in_HSE06_MHz": [-118, 19.1, 16.9], "axis_of_b_in_HSE06": "0.85 -0.47 -0.25", "quadrupole_coupling_eQVzz/h_MHz": {"HSE06": -8.85, "DD-PBE0": -8.54, "r²SCAN": -7.39, "PBEsol": -5.65}, "η_in_HSE06": 0.05}, {"nucleus": "¹⁷O", "count": 1, "place_Å": "-0.76 1.16 1.92", "from_the_nearest_atom_with_the_most_spin_Å": 4.39, "neighbours": "2 Hf at 2.11 to 2.14 Å, 1 O at 2.32 Å and 1 Y at 2.37 Å", "spin_on_each_atom": {"HSE06": 0.58, "DD-PBE0": 0.563, "r²SCAN": 0.509, "PBEsol": 0.431}, "spin_in_its_sphere_in_HSE06": {"s": 0.011, "p": 0.487}, "isotropic_a_MHz": {"HSE06": -26.9, "DD-PBE0": -24.6, "r²SCAN": -37.8, "PBEsol": -14.3}, "core's_part_of_a_in_HSE06_MHz": 39.1, "axial_b_MHz": {"HSE06": -45.6, "DD-PBE0": -44.2, "r²SCAN": -40.1, "PBEsol": -32.8}, "principal_values_in_HSE06_MHz": [-118, 19.1, 18.3], "axis_of_b_in_HSE06": "0.86 -0.49 0.15", "quadrupole_coupling_eQVzz/h_MHz": {"HSE06": -9.68, "DD-PBE0": -9.34, "r²SCAN": -8.14, "PBEsol": -6.41}, "η_in_HSE06": 0.13}, {"nucleus": "¹⁷O", "count": 1, "place_Å": "-3.02 1.68 1.84", "from_the_nearest_atom_with_the_most_spin_Å": 2.81, "neighbours": "3 Hf at 2.06 to 2.30 Å and 1 O at 2.32 Å", "spin_on_each_atom": {"HSE06": 0.359, "DD-PBE0": 0.364, "r²SCAN": 0.361, "PBEsol": 0.341}, "spin_in_its_sphere_in_HSE06": {"s": 0.008, "p": 0.31}, "isotropic_a_MHz": {"HSE06": -22.8, "DD-PBE0": -21.1, "r²SCAN": -29.8, "PBEsol": -13.2}, "core's_part_of_a_in_HSE06_MHz": 25.1, "axial_b_MHz": {"HSE06": -29.1, "DD-PBE0": -29.4, "r²SCAN": -28.9, "PBEsol": -25.9}, "principal_values_in_HSE06_MHz": [-81.1, 6.78, 5.83], "axis_of_b_in_HSE06": "0.99 0.09 0.14", "quadrupole_coupling_eQVzz/h_MHz": {"HSE06": -6.06, "DD-PBE0": -6.1, "r²SCAN": -5.76, "PBEsol": -5.09}, "η_in_HSE06": 0.36}, {"nucleus": "¹⁷O", "count": 1, "place_Å": "-2.01 1.08 -0.78", "from_the_nearest_atom_with_the_most_spin_Å": 2.33, "neighbours": "2 Hf at 2.02 to 2.12 Å and 1 Y at 2.41 Å", "spin_on_each_atom": {"HSE06": 0.372, "DD-PBE0": 0.376, "r²SCAN": 0.369, "PBEsol": 0.346}, "spin_in_its_sphere_in_HSE06": {"s": 0.008, "p": 0.321}, "isotropic_a_MHz": {"HSE06": -21.4, "DD-PBE0": -19.6, "r²SCAN": -28.7, "PBEsol": -12.3}, "core's_part_of_a_in_HSE06_MHz": 25.9, "axial_b_MHz": {"HSE06": -29.8, "DD-PBE0": -30.0, "r²SCAN": -29.1, "PBEsol": -25.7}, "principal_values_in_HSE06_MHz": [-81.1, 9.14, 7.79], "axis_of_b_in_HSE06": "0.99 0.04 -0.09", "quadrupole_coupling_eQVzz/h_MHz": {"HSE06": -6.15, "DD-PBE0": -6.17, "r²SCAN": -5.78, "PBEsol": -5.08}, "η_in_HSE06": 0.47}, {"nucleus": "¹⁷⁷Hf", "count": 1, "place_Å": "-2.59 2.83 0.04", "from_the_nearest_atom_with_the_most_spin_Å": 2.18, "neighbours": "7 O at 2.02 to 2.18 Å", "spin_on_each_atom": {"HSE06": -0.025, "DD-PBE0": -0.023, "r²SCAN": -0.021, "PBEsol": -0.015}, "spin_in_its_sphere_in_HSE06": {"s": -0.001, "p": -0.001, "d": -0.024}, "isotropic_a_MHz": {"HSE06": -14.7, "DD-PBE0": -14.1, "r²SCAN": -13.7, "PBEsol": -11.1}, "axial_b_MHz": {"HSE06": -0.37, "DD-PBE0": -0.35, "r²SCAN": -0.32, "PBEsol": -0.22}, "principal_values_in_HSE06_MHz": [-15.4, -14.6, -13.9]}, {"nucleus": "¹⁷⁷Hf", "count": 1, "place_Å": "-2.34 -0.10 2.62", "from_the_nearest_atom_with_the_most_spin_Å": 4.2, "neighbours": "7 O at 2.05 to 2.21 Å", "spin_on_each_atom": {"HSE06": -0.02, "DD-PBE0": -0.018, "r²SCAN": -0.017, "PBEsol": -0.012}, "spin_in_its_sphere_in_HSE06": {"s": -0.001, "p": -0.001, "d": -0.019}, "isotropic_a_MHz": {"HSE06": -11.3, "DD-PBE0": -10.9, "r²SCAN": -10.5, "PBEsol": -8.35}, "axial_b_MHz": {"HSE06": 0.36, "DD-PBE0": 0.34, "r²SCAN": 0.31, "PBEsol": 0.24}, "principal_values_in_HSE06_MHz": [-12.0, -11.4, -10.6]}, {"nucleus": "¹⁷O", "count": 1, "place_Å": "1.94 1.64 1.80", "from_the_nearest_atom_with_the_most_spin_Å": 6.69, "neighbours": "3 Hf at 2.07 to 2.18 Å", "spin_on_each_atom": {"HSE06": 0.04, "DD-PBE0": 0.042, "r²SCAN": 0.057, "PBEsol": 0.068}, "spin_in_its_sphere_in_HSE06": {"s": 0.001, "p": 0.036}, "isotropic_a_MHz": {"HSE06": -3.29, "DD-PBE0": -3.13, "r²SCAN": -4.87, "PBEsol": -2.46}, "core's_part_of_a_in_HSE06_MHz": 2.97, "axial_b_MHz": {"HSE06": -3.56, "DD-PBE0": -3.74, "r²SCAN": -4.84, "PBEsol": -5.32}, "principal_values_in_HSE06_MHz": [-10.4, 0.32, 0.23], "axis_of_b_in_HSE06": "0.89 0.45 0.12", "quadrupole_coupling_eQVzz/h_MHz": {"HSE06": 0.92, "DD-PBE0": 0.87, "r²SCAN": 0.78, "PBEsol": 0.77}, "η_in_HSE06": 0.69}], "agreement_between_methods": {"about": "Each is against HSE06. The overlap is 1 − Σ|s − s′|/Σ(|s| + |s′|) over all atoms, and is 1 where their spins are the same. The counts and the mean are over the shells above that have a principal value of 5 MHz or more in HSE06, and the mean is of the changes' sizes, in the principal value whose axis lies nearest to that of HSE06's largest. DD-PBE0 has nearly HSE06's share of exact exchange in this host, so their agreement is little test.", "DD-PBE0": {"overlap_of_the_atoms'_spins": 0.99, "shells_with_the_same_sign_of_a": "7 of 7", "same_strongest_shell": true, "mean_change_in_the_largest_principal_value_percent": 3}, "r²SCAN": {"overlap_of_the_atoms'_spins": 0.93, "shells_with_the_same_sign_of_a": "7 of 7", "same_strongest_shell": true, "mean_change_in_the_largest_principal_value_percent": 10}, "PBEsol": {"overlap_of_the_atoms'_spins": 0.84, "shells_with_the_same_sign_of_a": "7 of 7", "same_strongest_shell": true, "mean_change_in_the_largest_principal_value_percent": 26}}, "host_crystal": {"space_group": "Pca2_1", "primitive_cell_Å": ["0.0000 5.0301 0.0000", "0.0000 0.0000 5.0588", "5.2461 0.0000 0.0000"], "supercell_matrix": [[-2, 1, -1], [1, -2, -1], [-1, -2, 1]], "nearest_image_Å": 12.4}, "run_times": ["a rough start in PBEsol or PBEsol+U, an HSE06 relaxation, and the couplings in HSE06 and then in the three other methods, in VASP (144 atoms): 7,739 s on 16 vCPUs (AMD EPYC)."]}